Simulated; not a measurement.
{"formula": "CoAs3", "space_group": "Im-3", "property": "the optical frequencies, with the atoms that move in each", "method": {"name": "lattice dynamics at Γ, starting from the crystal as relaxed in LDA", "program": "our DFT code", "run_in": "LDA", "as_run": ["Our DFT code calculated the vibrations at Γ by perturbation theory in LDA, for the relaxed crystal."], "in_general": "The harmonic frequencies at the zone centre of the primitive cell are calculated in the ground state's own method and magnetic order, for a metal or an insulator. They leave out the longitudinal shift, anharmonicity and the rest of the zone, so they can't show that a crystal is stable. Against 15 or more crystals' measurements, r²SCAN's and HSE06's highest frequency was typically 2 or 3% off, more if soft. Our DFT code gives the force constants, or VASP the forces on displaced atoms, from which our own scripts take them. The scripts impose the crystal's symmetry and the acoustic sum rule, and find the modes."}, "notes": ["Our DFT code calculated the vibrations at Γ by perturbation theory in LDA, for the relaxed crystal."], "values": {"lowest_optical_vibration_at_Γ_in_cm⁻¹": 120, "highest_vibration_at_Γ_without_the_longitudinal_shift_in_cm⁻¹": 333}, "structure": {"cell": {"a": 8.089}, "sites": [["Co", "8c", 0.25, 0.25, 0.25], ["As", "24g", 0, 0.1525, 0.3405]], "relaxed_in": "LDA", "starting_structure": "a measured one from the Crystallography Open Database"}, "notes_on_the_results": {"notes": ["Optical vibrations at Γ in cm⁻¹, each with the element that has the largest share of its kinetic energy: 120 (×3, 97% As), 127 (×3, 100% As), 162 (65% As), 168 (×3, 84% As), 170 (×3, 100% As), 187 (×2, 65% As), 196 (×2, 100% As), 209 (×3, 91% As), 217 (100% As), 224 (×3, 100% As), 245 (×3, 70% As), 260 (100% As), 265 (×3, 100% As), 268 (×2, 100% As), 299 (×3, 78% Co), 308 (65% Co), 314 (×3, 69% Co), 325 (×2, 65% Co), 333 (×3, 75% Co).", "Each element's frequency in cm⁻¹, if one of its atoms moved in every primitive cell, all in step, with the other atoms held, as a root mean square over sites and directions: Co 285 and As 210. The root mean square of all the frequencies at Γ, with the three acoustic ones as zero, is 231 cm⁻¹."]}, "run_times": {"this_calculation": ["Our DFT code, LDA DFPT Γ-point phonons with their ground state (16 atoms, 7×7×7 k-mesh): 12 min on 16 vCPUs (AMD EPYC)."]}}